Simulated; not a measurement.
{"formula": "LiBa3Os2O9", "space_group": "P6_3/mmc", "property": "relaxed structure and formation energy", "method": {"name": "r²SCAN", "program": "dft", "known_error": "On oxides and halides in our tests, it missed measured formation enthalpies by 0.07 eV per atom and volumes by 1% on average. Its competing phases and elements may have used any of our builds. Put on one zero, their energies agreed within 0.13 meV per atom in nine of ten, but about one magnetic run in fifty ended in another state."}, "notes": ["A learned potential took the relaxation's first steps, and DFT finished it. No distortion of lower symmetry was looked for, except any that an order of spins or orbitals brings, so the crystal may be unstable against one.", "The values with spin–orbit coupling rest on a further run, with no atom moved and the spins started along c. All the others leave it out.", "The hull is built from a list of measured and predicted phases of these elements, in the same method. Most of those were relaxed by a learned potential and then loosely by DFT, which in a few left the potential's cell as it was.", "In our tests the cohesive energies of 22 transition metals missed by 0.4 eV per atom on average, and a compound carries its elements' errors in proportion.", "The states at the Fermi level are averaged over about 0.1 eV.", "A label such as Ba1 counts that element's sites, in the structure's order.", "The formation energy is relative to bcc Li, bcc Ba, hcp Os and O₂ molecules.", "A real form can lie above another if it is made at high pressure or temperature. DFT can also misrank two forms, as r²SCAN puts rutile above anatase, and hcp Co above bcc.", "Without a U, r²SCAN can turn an insulating oxide or halide with moments into a metal.", "The magnetic orders were compared without spin–orbit coupling, which is strong on Os, and can change which is lowest.", "r²SCAN can give a metal moments that are too large, or that the real one lacks, and can choose the wrong order."], "caution": "Some of these results are doubtful; see the notes after them.", "values": {"formation_energy_eV_per_atom": -2.193, "energy_above_hull_meV_per_atom": 15, "cohesive_energy_eV_per_atom": 5.49, "band_gap_eV": 0.0, "states_at_fermi_level_per_eV_per_atom": 0.3, "unenhanced_sommerfeld_coefficient_mJ_per_K2_per_mol_of_atoms": 0.7, "density_g_per_cm3": 7.6, "volume_Å3_per_atom": 13.73, "magnetic_order": "ferromagnetic", "kind_of_order_is_decided_in_this_method": true, "net_moment_μB_per_formula_unit": 3.0, "formation_energy_with_spin_orbit_eV_per_atom": -2.194, "band_gap_with_spin_orbit_eV": 0.0, "states_at_fermi_level_with_spin_orbit_per_eV_per_atom": 0.32, "dimensions_of_bonding": 3, "is_polar": false, "nearest_neighbours_Å": {"Os–O": 1.88, "Li–O": 2.17, "Ba–O": 2.89}, "neighbours": {"Li": "6 O at 2.17 Å [LiO₆ octahedron]", "Ba1": "12 O (6 at 2.89 and 6 at 2.91 Å) [BaO₁₂ anticuboctahedron]", "Ba2": "12 O (3 at 2.89, 6 at 2.91 and 3 at 2.92 Å) [BaO₁₂ cuboctahedron]", "Os": "6 O (3 at 1.88 and 3 at 2.04 Å) and 1 Os at 2.52 Å [OsO₆ octahedron, angles 86 to 93°]", "O1": "2 Os at 2.04 Å (76° apart) and 4 Ba (2 at 2.89 and 2 at 2.91 Å)", "O2": "1 Os at 1.88 Å, 1 Li at 2.17 Å and 4 Ba (1 at 2.89, 2 at 2.91 and 1 at 2.92 Å)"}, "shortest_distances_of_other_pairs_Å": {"Ba–Os": 3.47, "Li–Ba": 3.51}, "lowest_mixture_of_other_formulas": [{"formula": "Li2Ba5Os3O15", "space_group": "P6_3mc", "share_of_atoms": 0.833, "formation_energy_eV_per_atom": -2.221, "structure_is_by_analogy": true}, {"formula": "Ba2OsO5", "space_group": "Pnma", "share_of_atoms": 0.1, "formation_energy_eV_per_atom": -2.258, "structure_is_by_analogy": true}, {"formula": "Ba2Os3O9", "space_group": "I23", "share_of_atoms": 0.058, "formation_energy_eV_per_atom": -1.839, "structure_is_by_analogy": true}, {"formula": "Os", "share_of_atoms": 0.008}], "energy_above_that_mixture_meV_per_atom": -9}, "measured": ["Measured at an unlisted temperature: a = 5.803 Å and c = 14.147 Å (Stitzer et al., Inorganic Chemistry, 2003; COD 4313193). The relaxed volume is 0.2% smaller. In the measured cell, the relaxed fractional coordinates put every atom within 0.04 Å of its measured place.", "Measured: volume 13.75 Å³/atom (diffraction)."], "structure": {"cell": {"a": 5.82, "c": 14.042}, "sites": [["Li", "2a", 0, 0, 0], ["Ba", "2b", 0, 0, 0.25], ["Ba", "4f", "1/3", "2/3", 0.0867], ["Os", "4f", "1/3", "2/3", 0.6604], ["O", "6h", 0.5075, 0.015, 0.25], ["O", "12k", 0.1768, 0.3536, 0.588]], "relaxed_in": "r²SCAN", "before_relaxation": {"source": "a measured one from the Crystallography Open Database", "space_group": "P6_3/mmc", "cell": {"a": 5.803, "c": 14.147}, "sites": [["Li", "2a", 0, 0, 0], ["Ba", "2b", 0, 0, 0.25], ["Ba", "4f", "1/3", "2/3", 0.0873], ["Os", "4f", "1/3", "2/3", 0.6579], ["O", "6h", 0.5114, 0.0228, 0.25], ["O", "12k", 0.1762, 0.3524, 0.5863]]}}, "notes_on_the_results": {"notes": ["Through its 6 O, Li shares faces with 8 Ba, and corners with 6 Os. Through its 12 O, Ba1 shares faces with 2 Li, 6 Ba and 6 Os, and corners with 12 Ba. Through its 12 O, Ba2 shares faces with 3 Li, 7 Ba and 4 Os, and corners with 9 Ba and 3 Os. Through its 6 O, Os shares faces with 7 Ba and 1 Os, and corners with 3 Li and 3 Ba.", "The crystal lies 15 meV per atom above another structure of this formula, one from Alexandria in space group P-3m1. That structure has a formation energy of −2.208 eV per atom and 13.3 Å³ per atom, and is listed with 15 atoms in its primitive cell. On its own mesh of k-points, that structure's gap is zero in r²SCAN (a full calculation may find another magnetic order, and a gap that differs by about 1 eV).", "The relaxed crystal is itself among the listed phases, one from the Materials Project, and the Materials Project or the COD lists a sample in its space group.", "The Os ions lie on a symmetry axis and, by a rough count from the net moment, may have their d level partly filled. Uniform strains that split it led to no clearly lower state, but no run started from a Jahn–Teller distortion that alternates from ion to ion. So r²SCAN could have missed a gap that needs such a distortion, or an order of the orbitals or charges.", "Its Fermi level lies about 0.3 eV below a gap of about 0.5 eV, with 2 holes between them for every 30 atoms."]}, "run_times": {"relaxation_and_ground_state": ["r²SCAN single point, 3 runs (30 atoms): from 19 s (108 k-points, light settings) to 29 s (32 k-points, spin-polarised) on 4 vCPUs (AMD EPYC), summing to 75 s.", "r²SCAN single point, 18 runs (spin-polarised): from 11 s (30 atoms, 108 k-points, light settings) to 2.1 min (120 atoms, 48 k-points, light settings) on 16 vCPUs (AMD EPYC), summing to 9.1 min.", "r²SCAN relaxation, 2 runs (spin-polarised): 16 s (30 atoms, 147 k-points, 6 steps) and 64 s (60 atoms, 48 k-points, 9 steps) on 16 vCPUs (AMD EPYC).", "r²SCAN single point with band energies, 2 runs (30 atoms, 400 k-points, spin-polarised): 47 s (bands at 25 k-points) and 50 s (bands at 72 k-points) on 16 vCPUs (AMD EPYC).", "r²SCAN single point with density of states (30 atoms, 50 k-points, 400-point k-mesh for the density of states, spin-polarised): 26 s on 16 vCPUs (AMD EPYC).", "r²SCAN+SOC single point with density of states (30 atoms, 50 k-points, 400-point k-mesh for the density of states): 62 s on 16 vCPUs (AMD EPYC).", "Together these used 3.7 vCPU-hours."]}}